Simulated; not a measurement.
{"title": "Sb in place of As, by its depth in AlAs(110)", "sort": "surface segregation", "process": "epitaxy on AlAs from the vapour, or its doping, pretreatment or contamination", "equation": "Sb (deep) + As (shallow) → Sb (shallow) + As (deep)", "surface": "AlAs(110): unreconstructed, and the face of cleavage rather than the usual one of growth. It is clean.", "series": [{"series": "surface segregation, as the crystal changes (dopant: Sb; its sublattice: anion sites; face: (110); cover: none)", "what_changes": "the crystal", "here": "AlAs"}, {"series": "surface segregation, as the dopant changes (its sublattice: anion sites; crystal: AlAs; face: (110); cover: none)", "what_changes": "the dopant", "here": "Sb"}, {"series": "surface segregation, as the face changes (dopant: Sb; its sublattice: anion sites; crystal: AlAs; cover: none)", "what_changes": "the face", "here": "(110)"}], "method": {"slab": "The slab has 9 atomic layers, and was built at the bulk's r²SCAN+rVV10 lattice constants. Its lowest layer is held, as is the underside's ending of H. The top's reconstruction and cover were chosen, and weren't tested against others. The dopant was relaxed from the lattice's sites. No other form, such as an interstitial, was searched for. For this record DFT relaxed all but the 24 held atoms of the slab's 120 (Al₅₄SbAs₅₃H₁₂), in a periodic cell of 12.02 by 11.33 Å at 90° (1.36 nm²) that is 30 Å high.", "dft": "Plane-wave PAW DFT in our DFT code, with a cutoff of 510 eV (around which the plane waves fade out), a 2×2 mesh of k-points shifted from Γ by 0.5 and 0.5 of a step, Gaussian smearing of 0.02 eV and a dipole correction. Structures were converged on r²SCAN+rVV10's own forces, to 0.03 eV/Å unless a doubt says otherwise, by our optimiser, in which a learned potential only chooses the next point. Each energy is then a single point with a search for lower electronic states, magnetic ones included. The values in HSE06-D3(BJ), rev-vdW-DF2, RPBE and ωB97M-V are such single points on r²SCAN+rVV10's structures, and not those methods' own minima or saddles. RPBE has no dispersion term, so can put a state that dispersion binds, as it does a large adsorbed molecule, far too high.", "search": "Each slab was relaxed by DFT from the built lattice, with no search for rebuilt forms, so a lower form may exist."}, "known_errors": ["This sort of step missed our check against measurements. Against 6 measured segregation enthalpies on Si(001) and Ge(001), r²SCAN+rVV10 was off by 0.29 eV on average (53% of their mean size), and too low in 4. On the same structures the error was 0.30 eV (53%) in HSE06-D3(BJ), 0.26 eV (47%) in rev-vdW-DF2, 0.28 eV (51%) in RPBE. Of 9 differences over 0.3 eV between those cases, r²SCAN+rVV10 had the right sign in 8, and was off by 0.39 eV (72%) on average. The references are all one laboratory's, from growth that may not have reached equilibrium, and no compound was checked.", "On our structures, mostly of non-metals, VASP's single points repeated 133 of r²SCAN+rVV10's barriers to 0.008 eV on average (1% of their mean size), and 159 reaction energies to 0.012 eV (1%). A finer k-mesh moved such values by under 0.01 eV on average (under 1%), and by 0.17 eV at most.", "Segregation energies can depend more on the k-mesh than that average, where the dopant gives a carrier. A dopant can also give its carrier to the surface's own states, and its energy then needn't have levelled off by the deep reference's layer.", "Energies are electronic ones, extrapolated to no smearing, with no zero-point, thermal or entropy terms and no spin–orbit coupling. They hold for this slab and coverage, and the slab's size wasn't varied for this case."], "values": [{"quantity": "segregation energy to the top atomic layer", "definition": "The neutral slab's energy with the Sb atom there, less that with it in the sixth atomic layer, so it's negative where the shallower site is favoured. There is one Sb atom to 136 Å² of the face, so neither state is the dilute bulk's.", "eV": {"r²SCAN+rVV10": -0.45, "HSE06-D3(BJ)": -0.38, "rev-vdW-DF2": -0.45, "RPBE": -0.46, "ωB97M-V": -0.4}, "agreement": "The slab's 4 methods with dispersion agree on the sign, and span 0.07 eV, or 16% of r²SCAN+rVV10's value. RPBE, without dispersion, has the same sign as r²SCAN+rVV10."}, {"quantity": "segregation energy to the second atomic layer", "definition": "As for the value before, at this site.", "eV": {"r²SCAN+rVV10": -0.07, "HSE06-D3(BJ)": -0.05, "rev-vdW-DF2": -0.07, "RPBE": -0.07, "ωB97M-V": -0.05}, "agreement": "The slab's 4 methods with dispersion agree on the sign, and span 0.02 eV. RPBE, without dispersion, has the same sign as r²SCAN+rVV10."}, {"quantity": "segregation energy to the third atomic layer", "definition": "As for the value before, at this site.", "eV": {"r²SCAN+rVV10": -0.09, "HSE06-D3(BJ)": -0.09, "rev-vdW-DF2": -0.09, "RPBE": -0.1, "ωB97M-V": -0.1}, "agreement": "The slab's 4 methods with dispersion agree on the sign, and span 0.01 eV. RPBE, without dispersion, has the same sign as r²SCAN+rVV10."}, {"quantity": "segregation energy to the fourth atomic layer", "definition": "As for the value before, at this site.", "eV": {"r²SCAN+rVV10": -0.02, "HSE06-D3(BJ)": -0.02, "rev-vdW-DF2": -0.01, "RPBE": -0.01, "ωB97M-V": -0.01}, "agreement": "The slab's 4 methods with dispersion agree on the sign, and span 0.01 eV."}], "states": {"about": "All of these are r²SCAN+rVV10's, unless a key names another method. An atom's number is its place in the cell, and a bonded neighbour is any atom within about 1.3 times the sum of the covalent radii, which at a saddle can be a mere contact. A slab's gap and edges are those of the whole thin slab at its k-points, surface states and underside included, so they aren't the material's own. Those points omit Γ, so they can overstate even the slab's gap, and serve only to compare states. The dipole is the whole cell's, and is positive where its positive end is on top.", "each": [{"state": "Sb in the top atomic layer", "formula": "Al₅₄SbAs₅₃H₁₂", "forms_relaxed_by_dft": 1, "bonded_neighbours_Å": {"Sb4": "Al7 2.61, Al8 2.61, Al16 2.69"}, "bader_charges_e": {"Sb4": -1.65}, "gap_eV": {"r²SCAN+rVV10": 1.76, "HSE06-D3(BJ)": 2.09}, "band_edges_from_the_vacuum_eV": {"r²SCAN+rVV10": {"highest_filled": -5.74, "lowest_empty": -3.98}, "HSE06-D3(BJ)": {"highest_filled": -5.92, "lowest_empty": -3.83}}, "dipole_e_Å": 0.04, "positions_Å": "Sb4 2.00 3.97 23.82; Al7 -0.08 5.23 22.90; Al8 4.09 5.23 22.90; Al16 2.00 2.76 21.41"}, {"state": "Sb in the second atomic layer", "formula": "Al₅₄SbAs₅₃H₁₂", "forms_relaxed_by_dft": 1, "bonded_neighbours_Å": {"Sb20": "Al8 2.59, Al22 2.61, Al23 2.61, Al32 2.64"}, "bader_charges_e": {"Sb20": -1.92}, "gap_eV": {"r²SCAN+rVV10": 1.71, "HSE06-D3(BJ)": 2.05}, "band_edges_from_the_vacuum_eV": {"r²SCAN+rVV10": {"highest_filled": -5.69, "lowest_empty": -3.97}, "HSE06-D3(BJ)": {"highest_filled": -5.87, "lowest_empty": -3.82}}, "dipole_e_Å": 0.06, "positions_Å": "Al8 4.01 5.01 23.03; Sb20 4.01 7.02 21.41; Al22 1.90 8.56 21.46; Al23 6.12 8.56 21.46; Al32 4.01 5.52 19.23"}, {"state": "Sb in the third atomic layer", "formula": "Al₅₄SbAs₅₃H₁₂", "forms_relaxed_by_dft": 1, "bonded_neighbours_Å": {"Sb28": "Al40 2.61, Al31 2.61, Al32 2.61, Al16 2.64"}, "bader_charges_e": {"Sb28": -1.93}, "gap_eV": {"r²SCAN+rVV10": 1.7, "HSE06-D3(BJ)": 2.04}, "band_edges_from_the_vacuum_eV": {"r²SCAN+rVV10": {"highest_filled": -5.7, "lowest_empty": -4.0}, "HSE06-D3(BJ)": {"highest_filled": -5.88, "lowest_empty": -3.85}}, "dipole_e_Å": 0.03, "positions_Å": "Al16 2.00 2.71 21.60; Sb28 2.00 4.14 19.38; Al31 -0.11 5.68 19.31; Al32 4.11 5.68 19.31; Al40 2.00 2.68 17.22"}, {"state": "Sb in the fourth atomic layer", "formula": "Al₅₄SbAs₅₃H₁₂", "forms_relaxed_by_dft": 1, "bonded_neighbours_Å": {"Sb44": "Al32 2.60, Al47 2.60, Al46 2.60, Al56 2.60"}, "bader_charges_e": {"Sb44": -1.93}, "gap_eV": {"r²SCAN+rVV10": 1.71, "HSE06-D3(BJ)": 2.04}, "band_edges_from_the_vacuum_eV": {"r²SCAN+rVV10": {"highest_filled": -5.69, "lowest_empty": -3.98}, "HSE06-D3(BJ)": {"highest_filled": -5.87, "lowest_empty": -3.83}}, "dipole_e_Å": 0.04, "positions_Å": "Al32 4.01 5.50 19.44; Sb44 4.01 7.01 17.32; Al46 1.89 8.52 17.33; Al47 6.12 8.52 17.33; Al56 4.01 5.50 15.20"}, {"state": "Sb in the sixth atomic layer", "formula": "Al₅₄SbAs₅₃H₁₂", "forms_relaxed_by_dft": 1, "bonded_neighbours_Å": {"Sb68": "Al80 2.60, Al70 2.60, Al71 2.60, Al56 2.60"}, "bader_charges_e": {"Sb68": -1.95}, "gap_eV": {"r²SCAN+rVV10": 1.71, "HSE06-D3(BJ)": 2.04}, "band_edges_from_the_vacuum_eV": {"r²SCAN+rVV10": {"highest_filled": -5.7, "lowest_empty": -3.99}, "HSE06-D3(BJ)": {"highest_filled": -5.88, "lowest_empty": -3.84}}, "dipole_e_Å": 0.04, "positions_Å": "Al56 4.01 5.50 15.45; Sb68 4.01 7.00 13.34; Al70 1.89 8.51 13.31; Al71 6.12 8.51 13.31; Al80 4.01 5.50 11.22"}]}, "run_times": ["r²SCAN+rVV10 relaxation in our DFT code, with the learned potential PET-MAD choosing the steps, 5 runs (120 atoms): 101 to 133 s each on 16 vCPUs (AMD EPYC, Intel Xeon).", "r²SCAN+rVV10 single point in our DFT code, with a search for lower electronic states, 5 runs (120 atoms): 185 to 469 s each on 16 vCPUs (AMD EPYC, Intel Xeon).", "rev-vdW-DF2 single point in our DFT code, with a search for lower electronic states, 5 runs (120 atoms): 89 to 380 s each on 16 vCPUs (AMD EPYC, Intel Xeon, Intel Xeon 6975P-C).", "RPBE single point in our DFT code, with a search for lower electronic states, 5 runs (120 atoms): 99 to 161 s each on 16 vCPUs (AMD EPYC, Intel Xeon).", "HSE06-D3(BJ) single point in our DFT code, with a search for lower electronic states, 5 runs (120 atoms): 26 to 37 s each on one H100.", "ωB97M-V single point in our DFT code, with a search for lower electronic states, 5 runs (120 atoms): 79 to 93 s each on one H100."]}